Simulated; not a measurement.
{"formula": "CeSe4Br6", "space_group": "P-1", "property": "effective masses", "method": {"name": "r²SCAN+rVV10 without spin–orbit coupling or phonons, as the bare bands' conductivity masses, averaged over each edge's carriers at 300 K", "program": "The DFT code and BoltzTraP2 26.3.1", "known_error": "We have no test on crystals of molecules or on bands as narrow as its electrons', whose masses depend strongly on the functional, and whose real carriers often hop as small polarons."}, "notes": ["A carrier's mass is the harmonic mean over directions.", "The distance to the next band is the least at one k-point, among the states within 0.1 eV of the edge.", "Values are capped at 50 mₑ. A heavier mass is only rough, and the interpolation's noise can make it far too light.", "Coordinates of k are in the reciprocal axes of the conventional cell.", "The remaining notes are on the crystal's structure and ground state.", "r²SCAN leaves the 4f electron of trivalent Ce at the Fermi level, which can make an insulator a metal. A partly filled 4f shell has several states in r²SCAN, and a calculation can end in one that is up to 0.1 eV per atom above the lowest."], "caution": "Some of these results are doubtful; see the notes after them.", "structure": {"cell": {"a": 6.767, "b": 7.007, "c": 7.704, "alpha": 93, "beta": 99.53, "gamma": 100.06}, "sites": [["Ce", "1a", 0, 0, 0], ["Se", "2i", 0.3025, 0.5413, 0.3613], ["Se", "2i", 0.37, 0.2879, 0.5295], ["Br", "2i", 0.0757, 0.8226, 0.6854], ["Br", "2i", 0.1941, 0.3538, 0.9209], ["Br", "2i", 0.3676, 0.934, 0.1899]], "relaxed_in": "r²SCAN+rVV10", "starting_structure": "a calculated one from the Alexandria database"}, "values": {"electron_mass_mₑ": 11, "electron_masses_by_direction_mₑ": {"at 6° from c": 5.1, "at 3° from b": 13, "normal to the bc plane": "over 50"}, "electron_density_of_states_mass_mₑ": 10, "effective_density_of_conduction_states_at_300_K_per_cm3": 8.4e+20, "conduction_bottom_at": "zone-boundary point k = (0.5, −0.5, 0)", "distance_to_the_next_conduction_band_eV": 0.0, "hole_mass_mₑ": 2.4, "hole_masses_by_direction_mₑ": {"at 2° from c": 1.1, "at 3° from the normal to the ac plane": 4.7, "at 11° from a": 7.9}, "hole_density_of_states_mass_mₑ": 5.1, "effective_density_of_valence_states_at_300_K_per_cm3": 2.9e+20, "valence_top_at": "near k = (0.13, 0.06, −0.41)", "distance_to_the_next_valence_band_eV": 0.22}, "ground_state": {"method": "r²SCAN+rVV10", "program": "dft", "energy_above_hull_meV_per_atom": 14, "magnetic_order": "none"}, "notes_on_the_results": {"notes": ["Electrons, whose edge lies at the zone-boundary point k = (0.5, −0.5, 0): 5.10 mₑ at 6° from c, 12.6 at 3° from b and 110 normal to the bc plane, with a harmonic mean of 10.5. Their density-of-states mass, with all bands and valleys, is 10.4 mₑ. At the edge's own wavevector, the next band lies 0.06 eV higher. Among the states within 0.1 eV of the edge, that vertical distance falls to zero.", "HSE06 puts the conduction bottom at zone-boundary point k = (0, 0.5, 0), so the electrons' masses may differ from these.", "The conduction band may be cerium's 4f, which r²SCAN misplaces.", "A check of the slopes at some points suggests that the interpolation makes the electrons about 13% too heavy.", "The remaining notes are on the crystal's structure and ground state.", "In our tests on crystals of molecules, so narrow a gap in r²SCAN+rVV10 was typically 25 to 40% narrower than HSE06's, which may itself be too narrow.", "Its Ce comes out tetravalent, with no moment, which is doubtful in a compound without N, O, F or Cl: in our tests Ce was trivalent in all 30 such compounds that had a gap and a measured structure, though most of their formulas ask for that. So the real crystal, if it exists, may have moments on Ce, and then a narrower gap or none, whatever the method's usual error."]}, "run_times": {"this_property": ["r²SCAN+rVV10 single point with band energies, 5 runs (11 atoms, 36 k-points): from 12 s (bands at 82 k-points) to 36 s (bands at 320 k-points) on 16 vCPUs (Intel Xeon), summing to 1.9 min.", "r²SCAN+rVV10 single point with band energies (11 atoms, 36 k-points, bands at 2 k-points): 17 s on 4 vCPUs (Intel Xeon).", "BoltzTraP2, band interpolation and Boltzmann transport (11 atoms, 12 bands, 602 irreducible k-points): 13 s on 4 vCPUs (Intel Xeon).", "Together these used 32 vCPU-minutes."]}}